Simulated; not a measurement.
{"formula": "La7YCo3", "space_group": "P3m1", "property": "Bader charges", "method": {"name": "r²SCAN, with Bader's analysis of the density", "program": "our DFT code", "known_error": "In our tests on over 100 crystals, our DFT code's and VASP's mean charges of an element differed by 0.01 e in the median, and by about 0.3 e at most, in perchlorates, where our DFT code's match a calculation with all the electrons."}, "notes": ["Sites are numbered by element in the order of the structure's list, and are given only where an element's atoms differ by 0.05 e or more.", "A Bader charge is not an oxidation state: in a salt it's usually smaller, and in an alloy it also counts how the atoms share the space.", "Our own script averages the atoms' charges, and gives any maximum of the density on a bond between two like atoms of a non-metal or metalloid to those atoms.", "The remaining notes are on the crystal's structure and ground state.", "r²SCAN puts the magnetic metals Cr, Fe and Co too low in energy beside many of their compounds, so one that has been made can seem unstable, most of all where that element is among its competing phases."], "caution": "Some of these results are doubtful; see the notes after them.", "structure": {"cell": {"a": 7.878, "c": 6.506}, "sites": [["La", "1a", 0, 0, 0], ["La", "3d", 0.4973, 0.5027, 0.0183], ["La", "3d", 0.8333, 0.1667, 0.5419], ["Y", "1b", "1/3", "2/3", 0.5486], ["Co", "3d", 0.1678, 0.8322, 0.779]], "relaxed_in": "r²SCAN", "starting_structure": "a calculated one from the Alexandria database"}, "values": {"mean_charges_e": null}, "ground_state": {"method": "r²SCAN", "program": "our DFT code", "energy_above_hull_meV_per_atom": 110, "magnetic_order": "ferromagnetic"}, "notes_on_the_results": {"notes": ["A run for this analysis departs from the ground state's: a moment differs by 0.49 μB. So one of the two isn't converged, or they are in different states. For that reason its figures, which follow, don't count as the crystal's values.", "Bader charges, in e, as each element's mean: La +0.57, Y +0.90 and Co −1.61.", "The density has maxima away from the nuclei, whose 0.08 electrons per formula unit belong to no atom.", "Where an element's atoms differ, their charges by site are: La1 +0.65, La2 +0.58 and La3 +0.54.", "The atoms' regions have mean volumes, in Å³, of: La 35.2, Y 27.6 and Co 24.9.", "The remaining notes are on the crystal's structure and ground state.", "DFT often gives a metal weak moments that the real one lacks, so this one's may not be real."]}, "run_times": {"this_property": ["Our DFT code, r²SCAN single point with Bader charges, 2 runs (11 atoms, 384 k-points, spin-polarised): 3.8 to 6.5 min each on 16 vCPUs (AMD EPYC)."]}}